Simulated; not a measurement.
{"formula": "MoSeS", "space_group": "R3m", "property": "point defect", "of": {"defect": "interstitial S"}, "method": {"name": "r²SCAN+rVV10 supercell at one k-point, searched from several starting structures in PBEsol, corrected for its size, and set against HSE06's band edges", "program": "VASP 6.6.1, with our DFT code for the band edges and the permittivity, and pydefect 0.10.1 for the correction", "known_error": "This sort of defect wasn't checked systematically, but donors' levels deeper than 0.1 eV were 0.4 eV from measured ones on average, and anion vacancies' 0.6 eV; formation energies were 0.5 eV off for Schottky and Frenkel pairs, nearly all in halides, and a like calculation of neutral oxygen vacancies was 0.8 eV off."}, "notes": ["Charges from +2 to −2 were calculated, in a supercell of 48 atoms whose images lie 9.8 Å apart. There, at one mean-value k-point, away from Γ, VASP relaxed 19 defect structures with PBEsol, and then, with r²SCAN+rVV10, the best at each charge that the defect held. A relaxation stops, often at its first step in the second functional, once it is predicted to gain under 4 meV more in the first or 8 meV in the second, and that gain is counted. One that runs out of steps may have up to 50 meV left. The size correction (after Kumagai and Oba) uses a static permittivity of 6.6 to 16.0 by axis.", "Only its likeliest places were calculated, so a lower one may have been missed. Only the nearest neighbours are listed, so longer bonds may be left out."], "caution": "Some of these results are doubtful; see the notes after them.", "structure": {"cell": {"a": 3.241, "c": 19.07}, "sites": [["Mo", "3a", 0, 0, 0], ["Se", "3a", 0, 0, 0.2447], ["S", "3a", 0, 0, 0.4131]], "relaxed_in": "r²SCAN+rVV10", "starting_structure": "a calculated one from the Open Quantum Materials Database"}, "values": {"host_band_gap_eV": 1.38, "stable_charges": [0], "transition_levels": [], "formation_energy_with_fermi_level_at_valence_band_top_eV": {"+1": 3.62, "0": 3.4, "-2": 6.83}, "formation_energy_with_fermi_level_in_mid_gap_eV": 3.4, "growth_for_these_energies": {"favours_the_defect": "most", "chemical_potentials_from_elements_at_0_K_eV": {"S": -0.35}, "in_equilibrium_with": ["the phases into which the crystal would decompose, in its place", "elemental Se", "solid MoS₂ from the Materials Project"]}, "opposite_growth": {"chemical_potentials_from_elements_at_0_K_eV": {"S": -1.49}, "in_equilibrium_with": ["the phases into which the crystal would decompose, in its place", "elemental Mo", "solid Mo₃Se₄S₂ from our own calculations"], "adds_to_formation_energy_eV": 1.13}}, "ground_state": {"method": "r²SCAN+rVV10", "program": "our DFT code", "energy_above_hull_meV_per_atom": 7, "magnetic_order": "none"}, "notes_on_the_results": {"notes": ["Aligned by the mean electrostatic potential, HSE06's valence-band top lies 0.24 eV below r²SCAN+rVV10's, and its conduction-band bottom 0.19 eV above r²SCAN+rVV10's, whose gap is 0.94 eV with the supercell's settings. Unless it is said below, a deep level stays put while those edges move, so its depth changes by that edge's shift.", "The defect is neutral at every Fermi level, with no level in the gap. No positive state was found to be stable in the gap (though the crossing (+1/0) lies only 0.22 eV inside the valence band). No negative state was found to be stable in the gap (though the crossing (0/−2) lies only 0.34 eV inside the conduction band).", "At a charge of 0, it has 1 S at 1.95 Å and 1 Se at 2.40 Å.", "At a charge of −2 it or the atoms near it can rearrange, but the best such structure that was found misses being stable by 0.68 eV where it comes nearest: it has 3 S at 2.48 Å and 3 Se at 2.58 Å.", "These energies put the crystal 7 meV per atom above its competing phases of other formulas, which is within the functional's error, so it is taken as level with them, which narrows the chemical potentials' range or fixes them. From its element at 0 K, whatever else that would form, it costs 0.35 eV less.", "These numbers aren't settled, and are only for information. With the Fermi level at the valence-band top, the formation energy came out at 4.13 eV at a charge of +2.", "The remaining notes are on the crystal's structure and ground state.", "At its size, the gap in r²SCAN+rVV10 is typically 20 to 40% too narrow, by our tests, and can be under half the real one."]}, "run_times": {"this_property": ["Our DFT code, r²SCAN single point, 2 runs (3 atoms): 3 s (196 k-points) and 4 s (722 k-points) on 4 vCPUs (AMD EPYC).", "Our DFT code, r²SCAN single point with band energies, 3 runs (3 atoms): from 4 s (196 k-points, bands at 37 k-points) to 6 s (432 k-points, bands at 4 k-points) on 4 vCPUs (AMD EPYC), summing to 16 s.", "Our DFT code, HSE06 single point with band energies (3 atoms, 432 k-points, bands at 3 k-points): 39 s on 16 vCPUs (AMD EPYC).", "Our DFT code, r²SCAN DFPT Γ-point phonons, permittivity and Born charges with their ground state (3 atoms, 338 k-points, further k-points of its own for the field's response): 28 s on 4 vCPUs (AMD EPYC).", "pydefect, finite-size charge corrections, 16 runs: 2 to 3 s each on 4 vCPUs (AMD EPYC), summing to 35 s.", "Its runs, timed or not, include those on the perfect crystal, and any on an element, but not those behind its hull of competing phases."]}}